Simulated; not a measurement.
{"material": "amorphous Hf₀.₇Al₀.₃O₁.₈₅ on monolayer WSe₂", "family": "amorphous insulators on monolayer channels", "design": {"channel": "WSe2", "host": "Hf", "guest": "Al", "share": 0.3, "nitrogen": 0}, "what": "band alignment of amorphous Hf₀.₇Al₀.₃O₁.₈₅ and monolayer WSe₂, as the mean of 16 stacks", "method": "A stack is periodic, with one perfect trigonal prismatic sheet of 12 formula units between the two faces of a film of the insulator. The film was melted and quenched alone by the learned potential PET-MAD, with every mass set to 25 u, and four hydrogens on each face, which extra anions balance (two H₂O in an oxide). Restraints kept it within 21 Å, the anions apart, and each hydrogen on an anion near its face. That potential, with D3's dispersion, laid the sheet on the film and set the stack's height. Then r²SCAN+rVV10 relaxed its atoms for up to about eight steps at Γ, and r²SCAN at one other k-point lined up the sheet and the film's middle by the potentials at their atoms. The insulator's edges are medians over 6 cells of the glass alone, which PET-MAD quenched and r²SCAN relaxed. They are from PBE0 with 1/ε∞ of exact exchange, in one snapshot of PET-MAD's zero-point and 300 K vibrations. The sheet is cut from the 2H crystal, as r²SCAN+rVV10 relaxes that. Its edges are the free sheet's in HSE06, each moved as spin–orbit coupling moves r²SCAN's. The code is our DFT code, but for the crystal, the spin–orbit shifts and the glass's ε∞, which are VASP's. The optical permittivity is from r²SCAN in VASP.", "check_against_measurements": {"summary": "This method failed its check, against 20 barriers for holes by photoemission on MoS₂ and WS₂ of one or more layers. A change of insulator was 1.31 eV off (root mean square), where 0.5 was allowed and predicting no change gives 1.28. The values were 1.0 eV off, and the worst, one each of TiO₂ and ZnO, 2.5 eV. Three changes of channel on silica were 0.95 eV off, against 0.57. Six conduction edges by internal photoemission were from 0.4 eV too low to 1.4 eV too high. These figures are from before hydrogen was tethered to the anions in the melt. The channel's gap, which the barrier for electrons subtracts, is unchecked, as are the density, the permittivity and the bonds.", "properties": {}}, "caveats": ["The barriers rest on the dipoles of the film's faces, which the potential and the assumed amount of hydrogen set, and the standard errors leave that out. The potential feels no long-range field, and nothing keeps a film unpolarised. So a stack's barriers are for the film's middle, between faces whose own can differ by 2 eV. An insulator that is grown on a sheet may meet it quite differently, and its screening of the sheet's gap isn't included.", "A stack has a gap if r²SCAN gives it over 0.3 eV at its one k-point. The others are averaged in, and the mean is unsound if they are the majority.", "By our own rule, a cell is partly crystallised if its cations' strongest Bragg peak is over half a perfect crystal's. Glassy ones have 0.15 to 0.4 of it, and some lie between.", "The hybrid's gaps of these glasses can miss those of real films by about 2 eV either way. Silica's is 9.9 eV against a measured 8.9 (Afanas'ev and Stesmans, 2000).", "The quick quench leaves defects in some films, such as molecules of water, or silicon with under four anions."], "percent_of_stacks_with_a_gap": 100.0, "channel_gap_ev": 1.763, "values": {"electron_barrier_ev": 1.638, "hole_barrier_ev": 2.976, "insulator_gap_ev": 6.377, "density_g_cm3": 7.587, "optical_permittivity": 3.76}, "standard_errors_of_sampling": {"electron_barrier_ev": 0.117, "hole_barrier_ev": 0.085, "insulator_gap_ev": 0.143, "density_g_cm3": 0.048, "optical_permittivity": 0.027}, "standard_deviation_between_stacks_ev": 0.267, "with_the_glass_edges_from": {"r2scan": {"electron_barrier_ev": 0.88, "hole_barrier_ev": 1.95}, "hse06": {"electron_barrier_ev": 1.236, "hole_barrier_ev": 2.672}, "dielectric_dependent_pbe0_at_rest": {"electron_barrier_ev": 1.658, "hole_barrier_ev": 3.159}}, "partly_crystallised_but_counted_with_the_rest": {"stacks": "0 of 16", "cells_of_the_glass": "0 of 6"}, "estimate_for_four_sheets": {"how": "No such stack was calculated. Four free sheets' edges are placed by the potentials at their outermost sheet's atoms, in the monolayer's line-up. They are from a 6×6 k-mesh, which can widen the gap by about 0.1 eV.", "electron_barrier_ev": 1.754, "hole_barrier_ev": 3.033, "channel_gap_ev": 1.59}, "definitions": "The barrier for holes is the channel's valence edge less the insulator's, and that for electrons is the insulator's conduction edge less the channel's. By our own rule, the glass's valence edge passes over one filled level for every 20 anions, which in oxides usually puts it 0.2 to 0.7 eV under the highest, and with nitrogen can put it further. Its conduction edge passes over up to as many empty levels that are spread over fewer than ten atoms.", "run_times": ["r²SCAN and HSE06 on the channel in our DFT code, 2 runs (3 to 12 atoms): 24 to 45 s each on 16 vCPUs (AMD EPYC, Intel Xeon).", "melt, quench and vibrations of the glass with PET-MAD, 6 runs (114 atoms): 2,317 to 2,909 s each on 4 vCPUs (AMD EPYC).", "r²SCAN relaxation of the glass in our DFT code, 6 runs (114 atoms): 196 to 564 s each on 16 vCPUs (AMD EPYC, Intel Xeon).", "levels of the glass in our DFT code, once with HSE06 and twice with dielectric-dependent PBE0, 6 runs (114 atoms): 466 to 752 s each on 16 vCPUs (AMD EPYC).", "melt and quench of the film with PET-MAD, 16 runs (143 atoms): 2,256 to 2,747 s each on 4 vCPUs (AMD EPYC).", "relaxation of the sheet on the film with PET-MAD and D3, 16 runs (179 atoms): 626 to 831 s each on 4 vCPUs (AMD EPYC).", "r²SCAN+rVV10 relaxation of the stack in our DFT code, 16 runs (179 atoms): 113 to 204 s each on 16 vCPUs (AMD EPYC, Intel Xeon)."]}